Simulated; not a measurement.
{"material": "amorphous B₆₄Ca₃₆ oxide", "family": "silicate glasses and oxynitrides", "design": {"base": "B", "second": "Ca", "second_percent": 36, "third": null, "third_percent": 0, "fourth": null, "fourth_percent": 0, "nitrogen": 0}, "nominal_atomic_percent": {"B": 27.59, "Ca": 15.52, "O": 56.9}, "method": "One cell of this glass, which learned potentials quenched from the melt and DFT then relaxed. One cell's values scatter about the glass's. Springs kept the hot anions from pairing. So fast a quench leaves more disorder than a real glass has, and the composition may really crystallise or unmix. VASP then calculated the cells in r²SCAN+rVV10 at one k-point, without spin. A cell counts as relaxed if no force is over 0.15 eV/Å. A learned potential proposes how the ions follow a strain or a field, and directions in which it slides are pinned. That can leave one cell's modulus a fifth too high. The moduli are Voigt's averages, an upper bound. Neighbours are counted within 1.32 times the cation's usual distance to its three nearest anions, and their means are over the cations. The mean bond length averages each kind of bond's median. The formation energy is from the elements' crystals and molecules, whose runs had their own cutoff and k-meshes, with no correction. The electrons' responses are plain r²SCAN's. The spectrum is of independent electrons on a finer mesh, with the empty bands raised by HSE06's shift. Tauc's line is fitted where α is 30,000 to 200,000 per cm, and no gap is given where it ends well below the cells' lowest transitions. The index is at 633 nm, from ε∞ in a finite field, with that spectrum's dispersion.", "check_against_measurements": {"summary": "Against measurements on dense films and bulk glasses of oxides and oxynitrides, this method's mean error, and its root-mean-square error in a change, were: density 1% low and 5% (45 cases); Young's modulus 18% low and 21% (29 cases); index 1% high and 3% (34 cases); dielectric constant κ 3% low and 37% (76 cases); Tauc gap 13% low and 23% (31 cases, and 1 with no value). Over amorphous materials of all sorts, they were 1% high and 2% for 50 bond lengths, and 1% high and 13% for 53 coordination numbers. No formation energy or thermal conductivity was compared.", "properties": {"density": {"bar": "met", "least_change_taken_as_resolved": "12%"}, "Young's modulus": {"bar": "missed, with an error in a change of 21% (23% among films), against a bar of 11% and 64% for predicting no change", "least_change_taken_as_resolved": "26%"}, "refractive index": {"bar": "missed, with an error in a change of 4.1% among films, against a bar of 3.5% and 19% for predicting no change", "least_change_taken_as_resolved": "7%"}, "dielectric constant κ": {"bar": "missed, with an error in a change of 37% (45% among films), against a bar of 15% and 90% for predicting no change", "least_change_taken_as_resolved": "57%"}, "Tauc gap": {"bar": "missed, with an error in a change of 23%, against a bar of 9% and 39% for predicting no change", "least_change_taken_as_resolved": "26%"}, "mean bond length": {"bar": "missed, with an error in a change of 2.7% among films, against a bar of 2% and 22% for predicting no change", "least_change_taken_as_resolved": "4%"}, "mean coordination number": {"bar": "missed, with an error in a change of 13% (15% among films), against a bar of 10% and 69% for predicting no change", "least_change_taken_as_resolved": "17%"}}}, "atoms_in_the_cell": {"B": 28, "Ca": 16, "O": 58}, "density_g_per_cm3": 2.62, "youngs_modulus_gpa": 54.775, "mean_coordination": 4.545, "mean_bond_length_angstrom": 1.93, "formation_energy_ev_per_atom": -2.883, "bulk_modulus_gpa": 52.078, "shear_modulus_gpa": 20.674, "failures": [], "structure_from_the_learned_potential": {"cubic_cell_side_angstrom": 10.648, "positions_angstrom": {"B": [[2.134, 3.716, 8.985], [9.497, 6.959, 4.556], [4.607, 8.256, 0.174], [10.55, 1.156, 1.121], [7.169, 10.244, 1.669], [4.139, 2.137, 9.354], [5.335, 5.145, 3.003], [1.943, 4.652, 0.952], [6.167, 5.25, 7.031], [0.708, 10.551, 5.071], [2.175, 1.4, 2.076], [0.763, 3.377, 2.767], [10.33, 10.027, 2.856], [9.045, 3.855, 3.231], [2.426, 7.613, 7.497], [0.046, 8.793, 0.624], [3.451, 5.239, 7.167], [10.163, 0.468, 6.954], [8.409, 8.649, 3.1], [4.119, 7.507, 2.504], [0.461, 2.739, 7.276], [6.88, 4.17, 4.726], [6.417, 9.77, 9.943], [8.819, 3.36, 7.646], [2.419, 3.452, 5.871], [7.597, 4.95, 9.062], [4.479, 3.62, 4.587], [5.72, 10.301, 5.658]], "Ca": [[7.401, 6.109, 1.831], [0.033, 5.531, 6.507], [7.792, 8.737, 6.614], [1.279, 6.912, 2.571], [2.949, 0.791, 7.21], [8.779, 0.603, 9.411], [5.038, 4.85, 10.397], [5.25, 2.123, 1.94], [4.945, 6.776, 5.117], [8.369, 1.145, 4.174], [2.36, 6.605, 9.829], [3.24, 10.037, 4.052], [9.803, 4.115, 0.004], [5.085, 8.246, 8.014], [0.548, 9.071, 8.62], [6.096, 2.205, 6.849]], "O": [[6.977, 0.224, 5.767], [5.675, 4.408, 1.875], [9.526, 10.07, 7.506], [9.152, 9.611, 3.714], [5.117, 9.422, 10.29], [3.094, 4.836, 8.564], [10.275, 3.201, 3.487], [5.605, 8.919, 5.667], [10.232, 0.581, 5.555], [1.297, 0.981, 1.098], [2.807, 2.452, 8.938], [4.792, 1.331, 8.479], [9.856, 0.549, 2.166], [0.736, 7.696, 0.152], [3.458, 6.775, 7.061], [8.863, 4.525, 2.106], [4.009, 8.356, 1.409], [9.202, 7.234, 5.829], [5.171, 6.638, 2.579], [1.791, 2.507, 2.853], [0.18, 1.346, 7.788], [4.592, 0.414, 5.648], [0.885, 3.688, 8.273], [10.115, 9.684, 10.45], [1.702, 10.158, 5.866], [3.372, 0.864, 2.338], [4.633, 2.656, 10.497], [7.54, 8.918, 2.053], [8.081, 2.318, 8.028], [0.047, 8.889, 2.019], [0.821, 10.278, 3.728], [6.386, 4.765, 8.449], [2.377, 4.769, 6.242], [9.858, 3.296, 6.72], [1.184, 7.104, 7.714], [0.922, 4.484, 1.931], [8.791, 4.588, 8.387], [7.131, 10.455, 0.278], [7.032, 4.388, 6.15], [6.849, 0.554, 2.518], [5.755, 3.089, 4.574], [2.798, 8.809, 8.064], [6.948, 9.517, 8.751], [3.49, 2.906, 5.22], [1.475, 2.55, 6.232], [6.341, 6.651, 6.939], [4.179, 4.699, 3.795], [6.476, 5.331, 3.968], [8.1, 3.511, 4.19], [7.689, 5.36, 10.333], [10.601, 6.266, 4.212], [2.858, 5.59, 1.145], [9.887, 1.948, 0.262], [4.609, 7.143, 10.068], [8.565, 7.348, 3.478], [1.623, 4.118, 10.388], [4.741, 4.82, 6.692], [3.271, 7.723, 3.541]]}}, "structure_relaxed_by_dft": {"cubic_cell_side_angstrom": 10.586, "positions_angstrom": {"B": [[2.112, 3.713, 8.93], [9.431, 6.894, 4.576], [4.55, 8.213, 0.161], [10.521, 1.145, 1.112], [7.141, 10.187, 1.666], [4.101, 2.122, 9.334], [5.33, 5.141, 2.953], [1.994, 4.625, 0.961], [6.14, 5.231, 6.978], [0.699, 10.45, 5.057], [2.21, 1.346, 2.078], [0.809, 3.345, 2.762], [10.277, 9.95, 2.847], [9.04, 3.877, 3.193], [2.402, 7.561, 7.449], [10.58, 8.669, 0.619], [3.423, 5.218, 7.093], [10.078, 0.466, 6.909], [8.354, 8.595, 3.115], [4.049, 7.448, 2.462], [0.444, 2.715, 7.228], [6.869, 4.168, 4.68], [6.381, 9.734, 9.885], [8.743, 3.355, 7.573], [2.403, 3.417, 5.816], [7.56, 4.97, 8.995], [4.466, 3.607, 4.541], [5.672, 10.276, 5.618]], "Ca": [[7.396, 6.133, 1.801], [0.015, 5.477, 6.499], [7.733, 8.694, 6.541], [1.242, 6.836, 2.594], [2.893, 0.743, 7.248], [8.732, 0.63, 9.359], [5.016, 4.846, 10.339], [5.225, 2.124, 1.959], [4.918, 6.751, 5.051], [8.341, 1.175, 4.14], [2.332, 6.582, 9.792], [3.246, 9.935, 4.088], [9.791, 4.137, 10.567], [5.042, 8.21, 7.952], [0.476, 8.965, 8.522], [6.015, 2.2, 6.811]], "O": [[6.93, 0.256, 5.718], [5.707, 4.397, 1.841], [9.428, 10.01, 7.453], [9.095, 9.561, 3.725], [5.097, 9.391, 10.295], [3.078, 4.827, 8.493], [10.242, 3.171, 3.458], [5.541, 8.89, 5.554], [10.173, 0.58, 5.514], [1.326, 0.944, 1.097], [2.778, 2.445, 8.883], [4.764, 1.305, 8.473], [9.813, 0.536, 2.151], [0.58, 7.5, 0.164], [3.431, 6.752, 6.966], [8.889, 4.575, 2.076], [3.857, 8.267, 1.357], [9.165, 7.189, 5.853], [5.148, 6.628, 2.523], [1.83, 2.467, 2.84], [0.157, 1.332, 7.762], [4.534, 0.44, 5.691], [0.854, 3.683, 8.222], [10.075, 9.606, 10.38], [1.656, 10.027, 5.89], [3.401, 0.798, 2.359], [4.572, 2.66, 10.478], [7.498, 8.854, 2.052], [8.003, 2.32, 7.978], [0.015, 8.789, 2.017], [0.843, 10.181, 3.714], [6.34, 4.754, 8.398], [2.345, 4.742, 6.171], [9.782, 3.261, 6.645], [1.172, 7.026, 7.678], [0.985, 4.464, 1.949], [8.747, 4.591, 8.312], [7.131, 10.402, 0.274], [7.022, 4.376, 6.111], [6.811, 0.554, 2.52], [5.747, 3.079, 4.528], [2.76, 8.743, 8.068], [6.883, 9.463, 8.682], [3.483, 2.886, 5.174], [1.472, 2.507, 6.198], [6.305, 6.64, 6.891], [4.162, 4.681, 3.738], [6.452, 5.337, 3.944], [8.077, 3.526, 4.131], [7.668, 5.41, 10.253], [10.516, 6.17, 4.222], [2.922, 5.556, 1.14], [9.867, 1.963, 0.265], [4.586, 7.116, 9.964], [8.498, 7.301, 3.516], [1.63, 4.126, 10.325], [4.717, 4.786, 6.614], [3.227, 7.647, 3.53]]}}, "run_times": ["melt and quench on the learned potential PET-MAD-S 1.6, 3 runs (102 atoms): 3,589 to 3,899 s each on 4 vCPUs (Intel Xeon).", "r²SCAN+rVV10 relaxation in VASP, 6 runs (100 to 102 atoms): 238 to 2,622 s each on 16 vCPUs (AMD EPYC, Intel Xeon).", "r²SCAN response to a field in VASP, 4 runs (100 to 102 atoms): 659 to 5,203 s each on 16 vCPUs (AMD EPYC, Intel Xeon).", "r²SCAN+rVV10 force constants in VASP, 4 runs (100 to 102 atoms): 600 to 981 s each on 16 vCPUs (AMD EPYC).", "r²SCAN+rVV10 elastic constants in VASP, 6 runs (100 to 102 atoms): 822 to 1,180 s each on 16 vCPUs (AMD EPYC, Intel Xeon).", "HSE06 levels in VASP, 4 runs (100 to 102 atoms): 129 to 173 s each on 16 vCPUs (AMD EPYC).", "r²SCAN optical spectrum in VASP, 4 runs (100 to 102 atoms): 381 to 1,322 s each on 16 vCPUs (AMD EPYC, Intel Xeon).", "melt and quench on the learned potential PET-MAD-S 1.6 (with VASP's single points, to correct its pressure), 3 runs (100 to 102 atoms): 3,447 to 8,319 s each on 4 vCPUs (AMD EPYC, Intel Xeon)."]}